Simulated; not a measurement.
{"formula": "Hf3Zr4Co2", "space_group": "C2/m", "property": "magnetic ground state among collinear orders", "method": {"name": "r²SCAN", "program": "dft", "known_error": "On metals of V to Ni other than oxides and halides in our tests, it told rightly whether a magnet has a net moment or is an antiferromagnet in 82 of 96, made strong magnets' net moments 14% too large on average, and gave moments to 13 of 22 that have no magnetic order. Its competing phases and elements may have used any of our builds. Put on one zero, their energies agreed within 0.13 meV per atom in nine of ten, but about one magnetic run in fifty ended in another state."}, "notes": ["The values leave out spin–orbit coupling.", "r²SCAN puts the magnetic metals Cr, Fe and Co too low in energy beside many of their compounds, so one that has been made can seem unstable, most of all where that element is among its competing phases."], "structure": {"cell": {"a": 16.157, "b": 3.214, "c": 7.982, "beta": 116.86}, "sites": [["Hf", "2a", 0, 0, 0], ["Hf", "4i", 0.0761, 0, 0.694], ["Zr", "4i", 0.2353, 0, 0.1747], ["Zr", "4i", 0.3844, 0, 0.6182], ["Co", "4i", 0.386, 0, 0.0365]], "relaxed_in": "r²SCAN", "starting_structure": "a calculated one from the Alexandria database"}, "values": {"magnetic_order": "none", "kind_of_order_is_decided_in_this_method": true, "net_moment_μB_per_formula_unit": 0.0}, "ground_state": {"method": "r²SCAN", "program": "dft", "energy_above_hull_meV_per_atom": 135}, "notes_on_the_results": {"notes": ["No lower state came from starting with parallel or opposed spins."]}}